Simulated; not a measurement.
{"formula": "Ba2PtAuN", "space_group": "P4/mmm", "property": "Bader charges", "method": {"name": "r²SCAN+rVV10, with Bader's analysis of the density", "program": "our DFT code", "known_error": "In our tests on over 100 crystals, our DFT code's and VASP's mean charges of an element differed by 0.01 e in the median, and by about 0.3 e at most, in perchlorates, where our DFT code's match a calculation with all the electrons."}, "notes": ["A Bader charge is not an oxidation state: in a salt it's usually smaller, and in an alloy it also counts how the atoms share the space.", "Our own script averages the atoms' charges, and gives any maximum of the density on a bond between two like atoms of a non-metal or metalloid to those atoms.", "Electrons between the atoms, as in an electride, count as an atom's unless the density has a maximum there.", "The values leave out spin–orbit coupling."], "structure": {"cell": {"a": 5.709, "c": 3.825}, "sites": [["Ba", "2e", 0, 0.5, 0.5], ["Pt", "1a", 0, 0, 0], ["Au", "1c", 0.5, 0.5, 0], ["N", "1b", 0, 0, 0.5]], "relaxed_in": "r²SCAN+rVV10", "starting_structure": "a calculated one from the Alexandria database"}, "values": {"mean_charges_e": {"Ba": 1.3, "Pt": -0.27, "Au": -1.08, "N": -1.24}, "mean_basin_volumes_Å3": {"Ba": 25.5, "Pt": 26.6, "Au": 34.6, "N": 12.3}}, "ground_state": {"method": "r²SCAN+rVV10", "program": "our DFT code", "energy_above_hull_meV_per_atom": 19, "magnetic_order": "none"}, "run_times": {"this_property": ["Our DFT code, r²SCAN+rVV10 single point with Bader charges (5 atoms, 648 k-points): 14 s on 4 vCPUs (AMD EPYC)."]}}